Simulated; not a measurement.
{"formula": "Y2Co3Al9", "space_group": "Cmcm", "property": "electric field gradients and quadrupole couplings", "method": {"name": "r²SCAN", "program": "dft", "known_error": "In our tests on 74 crystals, 83 quadrupole couplings of various elements lay typically 10% from the measured ones, and within 25% four times in five, though small ones can be far off."}, "notes": ["The gradients are for atoms at rest. Vzz is the tensor's principal value of largest size. A coupling is the size of eQVzz/h, for the isotope's tabulated quadrupole moment Q (Stone, IAEA, INDC(NDS)-0833, 2021). A site's number counts its element's sites in the structure's order."], "caution": "Some of these results are doubtful; see the notes after them.", "structure": {"cell": {"a": 12.646, "b": 7.432, "c": 9.242}, "sites": [["Y", "8g", 0.1597, 0.1676, 0.25], ["Co", "4a", 0, 0, 0], ["Co", "8e", 0.329, 0, 0], ["Al", "4c", 0, 0.8736, 0.25], ["Al", "8f", 0, 0.3321, 0.0374], ["Al", "8g", 0.1073, 0.5538, 0.25], ["Al", "16h", 0.1688, 0.1667, 0.571]], "relaxed_in": "r²SCAN", "starting_structure": "a measured one from the Crystallography Open Database"}, "values": {"sites": {"Y": {"Vzz_1e21_V_per_m2": -1.5, "asymmetry": 0.91}, "Co1": {"Vzz_1e21_V_per_m2": -1.66, "asymmetry": 0.52, "isotope": "59Co", "quadrupole_coupling_size_MHz": 16.8, "highest_NQR_line_MHz": 3.5}, "Co2": {"Vzz_1e21_V_per_m2": 1.2, "asymmetry": 0.85, "isotope": "59Co", "quadrupole_coupling_size_MHz": 12.2, "highest_NQR_line_MHz": 2.41}, "Al1": {"Vzz_1e21_V_per_m2": -1.41, "asymmetry": 0.97, "Vzz_axis": "along c", "isotope": "27Al", "quadrupole_coupling_size_MHz": 4.99, "highest_NQR_line_MHz": 1.33}, "Al2": {"Vzz_1e21_V_per_m2": 3.88, "asymmetry": 0.02, "Vzz_axis": "at 77° to its shortest bond (to Co)", "isotope": "27Al", "quadrupole_coupling_size_MHz": 13.7, "highest_NQR_line_MHz": 4.12}, "Al3": {"Vzz_1e21_V_per_m2": -1.7, "asymmetry": 0.88, "Vzz_axis": "along c", "isotope": "27Al", "quadrupole_coupling_size_MHz": 6.03, "highest_NQR_line_MHz": 1.63}, "Al4": {"Vzz_1e21_V_per_m2": 1.82, "asymmetry": 0.1, "Vzz_axis": "at 70° to its shortest bond (to Co)", "isotope": "27Al", "quadrupole_coupling_size_MHz": 6.44, "highest_NQR_line_MHz": 1.93}}}, "ground_state": {"method": "r²SCAN", "program": "dft", "energy_above_hull_meV_per_atom": 0, "magnetic_order": "none"}, "notes_on_the_results": {"notes": ["By Löwdin's projections, Al2's p orbital along the axis of Vzz holds 0.62 electrons, and the two across it 0.81 each on average; Al3's p orbital along the axis of Vzz holds 0.79 electrons, and the two across it 0.71 each on average; Al4's p orbital along the axis of Vzz holds 0.72 electrons, and the two across it 0.80 each on average. These counts move charge from anions to cations, so they compare only between sites with like neighbours, and to about 0.03 electron. In our tests an imbalance of under 0.2 electron followed the gradient poorly.", "At Y, Co1 and Co2, a coarser mesh of k-points may change the gradient by up to a quarter, or by 0.04 × 10²¹ V/m² where it is small.", "Where the asymmetry is near 1, Vzz's sign and axis say little."]}, "run_times": {"this_property": ["r²SCAN single point with electric field gradients, 2 runs (28 atoms): 18 s (240 k-points) and 18 s (144 k-points) on 16 vCPUs (AMD EPYC).", "r²SCAN single point (28 atoms, 240 k-points): 20 s on 16 vCPUs (AMD EPYC).", "Together these used 15 vCPU-minutes."]}}